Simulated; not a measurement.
{"formula": "Fe4Rh3", "space_group": "I4/mmm", "property": "magnetic moments under pressure", "method": {"name": "r²SCAN, from cells of slightly less and more volume with the shape and atoms relaxed, at 0 K", "program": "dft", "known_error": "In our tests of r²SCAN on three strongly magnetic metals, the net moment's fall with pressure was within 12% of the measured one in two of them, but three times too small in YFe₂, and in 29 crystals whose d ln m/d ln V was 1 or more, another meta-GGA found no magnetic order in half, and typically differed by a factor of two in the rest."}, "notes": ["The remaining notes are on the crystal's structure and ground state.", "r²SCAN puts the magnetic metals Cr, Fe and Co too low in energy beside many of their compounds, so one that has been made can seem unstable, most of all where that element is among its competing phases.", "r²SCAN can give a metal moments that are too large, or that the real one lacks, and can choose the wrong order."], "caution": "The crystal's structure or ground state is in some doubt; see the notes after the results.", "values": {"log_moment_slope_with_log_volume": 0.42, "hydrostatic_bulk_modulus_GPa": 203}, "structure": {"cell": {"a": 2.913, "c": 21.582}, "sites": [["Fe", "4e", 0, 0, 0.1391], ["Fe", "4e", 0, 0, 0.4286], ["Rh", "2a", 0, 0, 0], ["Rh", "4e", 0, 0, 0.2928]], "relaxed_in": "r²SCAN", "starting_structure": "a calculated one from the Alexandria database"}, "ground_state": {"method": "r²SCAN", "program": "dft", "energy_above_hull_meV_per_atom": 82, "magnetic_order": "ferromagnetic"}, "notes_on_the_results": {"notes": ["With 2% less and more volume (steps of 0.02 in ln V), and the shape and atoms relaxed, in the same magnetic order, the pressure changes by +4.27 and −3.85 GPa, which is a bulk modulus of 203 GPa. Each 1% of volume changes a by 0.35% and c by 0.29%.", "The integral of the spin density's size, which is 2.35 μB per atom, changes by −0.81% when squeezed and by +0.86% when stretched, so d ln m/d ln V is 0.42. The net moment changes by −0.090 and +0.099 μB per formula unit.", "The remaining notes are on the crystal's structure and ground state.", "The ground state leaves out spin–orbit coupling, which is strong on Rh, and can change or remove the moments, and with them the order and any gap."]}, "run_times": {"this_property": ["r²SCAN relaxation in a fixed cell, 5 runs (7 atoms, 1,152 k-points, spin-polarised): from 10 s to 45 s (both of those: 3 steps) on 16 vCPUs, summing to 1.9 min."]}}